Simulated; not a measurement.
{"material": "amorphous Ge₁₄Si₁₄As₈Te₆₄", "family": "selector and phase-change alloys", "design": {"base": "Te", "second": "As", "second_percent": 8, "third": "Ge", "third_percent": 14, "fourth": "Si", "fourth_percent": 14}, "nominal_atomic_percent": {"As": 8.0, "Ge": 14.0, "Si": 14.0, "Te": 64.0}, "method": "One cell of this glass, which learned potentials quenched from the melt and DFT then relaxed. One cell's values scatter about the glass's. The melts were cooled under a load, which was chosen to bring six trial glasses near their measured densities. So fast a quench leaves more disorder than a real glass has, and the composition may really crystallise or unmix. VASP then calculated the cells in r²SCAN+rVV10 at one k-point, without spin. A cell counts as relaxed if no force is over 0.15 eV/Å. A learned potential proposes how the ions follow a strain or a field, and directions in which it slides are pinned. That can leave one cell's modulus a fifth too high. The moduli are Voigt's averages, an upper bound. Neighbours are counted within 0.4 Å of the sum of their covalent radii but not across four-membered rings, and their means are over the atoms. The mean bond length averages each kind of bond's median. The formation energy is from the elements' crystals and molecules, whose runs had their own cutoff and k-meshes, with no correction. The electrons' responses are plain r²SCAN's. The spectrum is of independent electrons on a finer mesh, with the empty bands raised by HSE06's shift. Tauc's line is fitted where α is 100,000 to 400,000 per cm. The index is at 1550 nm, from that spectrum alone. The index leaves out the defects' absorption, below the Tauc gap or under 0.25 eV in r²SCAN. A nearly gapless cell's index can be a fifth from the others'.", "check_against_measurements": {"summary": "Against measurements on chalcogenide films and glasses, this method's mean error, and its root-mean-square error in a change, were: density 3% low and 4% (32 cases, and 1 with no value); Young's modulus 14% low and 20% (32 cases); index 7% high and 11% (18 cases); dielectric constant κ 4% high and 24% (8 cases, and 2 with no value); Tauc gap 22% low and 29% (27 cases). Over amorphous materials of all sorts, they were 1% high and 2% for 50 bond lengths, and 1% high and 13% for 53 coordination numbers. Between like materials the Tauc gap did no better than predicting no change. There were too few cases to judge dielectric constant κ. No formation energy or thermal conductivity was compared.", "properties": {"density": {"bar": "met", "least_change_taken_as_resolved": "10%"}, "Young's modulus": {"bar": "missed, with an error in a change of 20%, against a bar of 13% and 44% for predicting no change", "least_change_taken_as_resolved": "22%"}, "refractive index": {"bar": "missed, with an error in a change of 11%, against a bar of 3.5% and 22% for predicting no change", "least_change_taken_as_resolved": "13%"}, "mean bond length": {"bar": "missed, with an error in a change of 2.7% among films, against a bar of 2% and 22% for predicting no change", "least_change_taken_as_resolved": "4%"}, "mean coordination number": {"bar": "missed, with an error in a change of 13% (15% among films), against a bar of 10% and 69% for predicting no change", "least_change_taken_as_resolved": "17%"}}, "failed": {"Tauc gap, between like materials": "an error in a change of 29%, against a bar of 9% and 24% for predicting no change"}}, "atoms_in_the_cell": {"As": 8, "Ge": 14, "Si": 14, "Te": 64}, "density_g_per_cm3": 4.939, "youngs_modulus_gpa": 19.358, "mean_coordination": 2.72, "mean_bond_length_angstrom": 2.614, "formation_energy_ev_per_atom": 0.043, "refractive_index": 3.823, "tauc_gap_ev": 0.682, "bulk_modulus_gpa": 15.787, "shear_modulus_gpa": 7.471, "electronic_dielectric_constant": 11.983, "hse06_gap_between_levels_at_gamma_ev": 0.944, "failures": [], "structure_from_the_learned_potential": {"cubic_cell_side_angstrom": 15.011, "positions_angstrom": {"As": [[4.95, 3.916, 6.078], [12.052, 8.953, 9.795], [11.174, 7.485, 5.121], [7.69, 8.645, 11.306], [10.737, 10.766, 2.859], [9.28, 4.289, 0.807], [0.764, 10.056, 0.218], [9.158, 8.487, 0.004]], "Ge": [[4.861, 0.059, 2.633], [2.973, 13.403, 14.953], [3.629, 1.36, 9.037], [1.822, 14.07, 4.367], [4.737, 12.674, 3.259], [2.947, 13.348, 6.749], [11.573, 1.724, 13.983], [13.779, 0.971, 10.822], [1.358, 1.763, 0.862], [10.308, 5.638, 13.934], [5.295, 12.178, 10.229], [2.539, 4.041, 6.786], [1.544, 13.181, 10.344], [2.394, 5.433, 13.186]], "Si": [[10.605, 5.272, 5.852], [1.396, 7.869, 0.974], [10.782, 1.175, 8.393], [6.655, 4.327, 12.87], [8.884, 10.631, 10.755], [1.898, 6.889, 4.617], [14.528, 7.711, 12.758], [13.823, 9.892, 6.767], [1.72, 10.422, 13.09], [9.331, 5.937, 2.517], [8.575, 14.079, 9.557], [13.728, 12.305, 4.507], [8.136, 13.737, 2.363], [4.022, 6.739, 3.586]], "Te": [[12.209, 14.715, 12.429], [0.033, 6.082, 14.692], [10.804, 1.352, 5.846], [0.653, 14.544, 14.575], [12.999, 11.868, 2.142], [11.758, 6.619, 2.671], [2.675, 1.384, 3.299], [4.814, 4.355, 3.515], [1.437, 1.851, 7.689], [12.414, 3.525, 5.469], [12.275, 1.039, 1.431], [5.724, 6.229, 7.195], [11.945, 11.404, 6.042], [3.928, 7.606, 1.181], [2.075, 5.921, 8.594], [5.856, 2.094, 11.911], [6.714, 4.549, 0.363], [0.693, 11.024, 5.48], [6.608, 11.782, 1.707], [9.651, 14.273, 0.428], [8.999, 10.655, 8.228], [4.51, 3.693, 10.001], [8.041, 12.844, 11.756], [2.394, 12.188, 2.241], [5.827, 7.889, 4.973], [4.95, 0.061, 0.046], [7.195, 0.861, 3.39], [9.884, 11.022, 0.365], [13.459, 7.415, 6.41], [12.946, 6.77, 11.039], [6.994, 12.87, 7.925], [4.593, 11.574, 5.568], [8.446, 1.564, 9.355], [3.111, 3.244, 14.638], [1.768, 8.338, 11.69], [5.176, 6.074, 11.953], [5.441, 9.436, 10.216], [10.054, 5.337, 8.323], [12.516, 2.74, 9.376], [0.712, 4.544, 11.11], [13.455, 9.523, 14.172], [8.956, 1.58, 13.718], [9.55, 12.801, 4.195], [11.211, 10.584, 11.698], [0.649, 2.067, 12.308], [5.03, 0.09, 7.204], [14.308, 10.172, 9.197], [14.662, 14.301, 8.963], [2.203, 8.128, 6.782], [3.393, 14.812, 11.158], [0.941, 4.6, 4.834], [14.241, 2.96, 1.785], [7.011, 9.308, 13.747], [14.308, 14.75, 4.575], [0.055, 12.095, 12.207], [10.943, 13.693, 8.819], [3.948, 11.538, 13.334], [2.823, 11.422, 8.922], [8.441, 7.581, 7.943], [9.051, 4.207, 12.049], [7.925, 8.048, 2.295], [8.522, 4.714, 4.577], [0.201, 8.034, 3.171], [12.427, 4.065, 13.388]]}}, "structure_relaxed_by_dft": {"cubic_cell_side_angstrom": 15.068, "positions_angstrom": {"As": [[5.066, 4.108, 6.237], [12.097, 9.007, 9.836], [11.29, 7.5, 5.114], [7.674, 8.71, 11.367], [10.781, 10.805, 2.813], [9.287, 4.306, 0.8], [0.747, 10.085, 0.224], [9.157, 8.536, 15.003]], "Ge": [[4.82, 15.064, 2.678], [2.907, 13.434, 14.977], [3.747, 1.332, 9.112], [1.729, 14.073, 4.439], [4.715, 12.66, 3.259], [3.029, 13.401, 6.779], [11.57, 1.794, 14.081], [13.837, 0.955, 10.933], [1.266, 1.743, 0.941], [10.33, 5.722, 13.983], [5.34, 12.18, 10.195], [2.613, 4.103, 6.918], [1.607, 13.22, 10.42], [2.395, 5.494, 13.288]], "Si": [[10.736, 5.281, 5.827], [1.384, 7.885, 0.956], [10.818, 1.155, 8.452], [6.731, 4.454, 12.899], [8.891, 10.684, 10.82], [2.006, 6.903, 4.591], [14.578, 7.722, 12.805], [13.854, 9.927, 6.784], [1.737, 10.436, 13.165], [9.412, 5.964, 2.493], [8.619, 14.067, 9.543], [13.754, 12.342, 4.514], [8.166, 13.785, 2.273], [4.106, 6.75, 3.496]], "Te": [[12.316, 14.761, 12.623], [0.019, 6.071, 14.76], [10.828, 1.427, 5.913], [0.564, 14.596, 14.613], [13.033, 11.952, 2.118], [11.854, 6.596, 2.674], [2.625, 1.321, 3.362], [4.933, 4.351, 3.635], [1.516, 1.872, 7.817], [12.546, 3.518, 5.566], [12.152, 1.093, 1.493], [5.485, 6.605, 7.212], [11.95, 11.379, 6.009], [3.917, 7.585, 1.087], [2.023, 5.997, 8.673], [5.852, 2.202, 12.063], [6.791, 4.899, 0.298], [0.665, 11.051, 5.495], [6.601, 11.814, 1.686], [9.609, 14.336, 0.289], [9.07, 10.655, 8.312], [4.562, 3.707, 10.067], [8.024, 12.894, 11.775], [2.359, 12.22, 2.196], [6.009, 7.915, 4.746], [4.884, 0.026, 0.087], [7.184, 0.816, 3.349], [9.915, 11.066, 0.327], [13.523, 7.438, 6.454], [12.955, 6.824, 11.081], [7.071, 12.798, 7.882], [4.586, 11.551, 5.569], [8.44, 1.498, 9.348], [3.002, 3.284, 14.812], [1.822, 8.334, 11.776], [5.212, 6.148, 11.94], [5.449, 9.442, 10.19], [10.112, 5.267, 8.287], [12.544, 2.707, 9.475], [0.736, 4.581, 11.196], [13.504, 9.556, 14.193], [8.969, 1.647, 13.626], [9.563, 12.819, 4.125], [11.242, 10.573, 11.768], [0.643, 2.102, 12.394], [5.132, 0.062, 7.228], [14.376, 10.178, 9.221], [14.791, 14.388, 9.031], [2.338, 8.147, 6.758], [3.456, 14.86, 11.226], [1.07, 4.606, 4.878], [14.215, 2.947, 1.854], [6.96, 9.362, 13.804], [14.282, 14.803, 4.66], [0.072, 12.108, 12.255], [11.014, 13.732, 8.863], [3.967, 11.572, 13.372], [2.842, 11.453, 8.91], [8.237, 7.257, 8.014], [9.113, 4.275, 12.057], [8.092, 8.168, 2.328], [8.636, 4.729, 4.582], [0.26, 8.05, 3.193], [12.487, 4.134, 13.464]]}}, "run_times": ["melt and quench on a learned NEP in LAMMPS, and an anneal on PET-MAD-S 1.6, 6 runs (100 atoms): 923 to 1,061 s each on 4 vCPUs (AMD EPYC).", "r²SCAN+rVV10 relaxation in VASP, 6 runs (100 atoms): 734 to 1,458 s each on 16 vCPUs (AMD EPYC, Intel Xeon).", "r²SCAN response to a field in VASP (100 atoms): 1,736 s on 16 vCPUs (Intel Xeon).", "r²SCAN+rVV10 force constants in VASP (100 atoms): 602 s on 16 vCPUs (Intel Xeon).", "r²SCAN+rVV10 elastic constants in VASP, 6 runs (100 atoms): 792 to 1,530 s each on 16 vCPUs (AMD EPYC, Intel Xeon).", "HSE06 levels in VASP, 4 runs (100 atoms): 201 to 305 s each on 16 vCPUs (AMD EPYC, Intel Xeon).", "r²SCAN optical spectrum in VASP, 4 runs (100 atoms): 690 to 910 s each on 16 vCPUs (AMD EPYC).", "r²SCAN response to a field in VASP, with no result, 3 runs: 100 to 182 s each on 16 vCPUs (AMD EPYC)."]}